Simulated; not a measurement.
{"formula": "C12H14CoN4O6S2", "space_group": "P2_1/c", "property": "Bader charges", "method": {"name": "r²SCAN+rVV10, with Bader's analysis of the density", "program": "our DFT code", "known_error": "In our tests on over 100 crystals, our DFT code's and VASP's mean charges of an element differed by 0.01 e in the median, and by about 0.3 e at most, in perchlorates, where our DFT code's match a calculation with all the electrons."}, "notes": ["Sites are numbered by element in the order of the structure's list, and are given only where an element's atoms differ by 0.05 e or more.", "A Bader charge is not an oxidation state: in a salt it's usually smaller, and in an alloy it also counts how the atoms share the space.", "Our own script averages the atoms' charges, and gives any maximum of the density on a bond between two like atoms of a non-metal or metalloid to those atoms.", "The remaining notes are on the crystal's structure and ground state.", "Without a U, the gap in r²SCAN+rVV10 of a compound with moments on an open d shell can be several times too narrow.", "r²SCAN+rVV10 can choose the wrong magnetic order, or give one to a crystal that really has none."], "caution": "The crystal's structure or ground state is in some doubt; see the notes after the results.", "structure": {"cell": {"a": 5.284, "b": 13.594, "c": 12.011, "beta": 98.04}, "sites": [["Co", "2a", 0, 0, 0], ["C", "4e", 0.0213, 0.1452, 0.4297], ["C", "4e", 0.0689, 0.1563, 0.2336], ["C", "4e", 0.1496, 0.1818, 0.3447], ["C", "4e", 0.1845, 0.5829, 0.1007], ["C", "4e", 0.2604, 0.5583, 0.2118], ["C", "4e", 0.2593, 0.6149, 0.7188], ["O", "4e", 0.2141, 0.5766, 0.3986], ["O", "4e", 0.2954, 0.1058, 0.0233], ["O", "4e", 0.3493, 0.2431, 0.371], ["N", "4e", 0.1331, 0.5962, 0.2917], ["N", "4e", 0.175, 0.5734, 0.6362], ["H", "4e", 0.0808, 0.1656, 0.5165], ["H", "4e", 0.1572, 0.1812, 0.1629], ["H", "4e", 0.2903, 0.5534, 0.0373], ["H", "4e", 0.308, 0.1512, 0.9618], ["H", "4e", 0.4181, 0.5106, 0.2421], ["H", "4e", 0.4215, 0.2372, 0.8026], ["H", "4e", 0.4732, 0.0891, 0.0545], ["S", "4e", 0.3888, 0.6722, 0.8321]], "relaxed_in": "r²SCAN+rVV10", "starting_structure": "a measured one from the Crystallography Open Database"}, "values": {"mean_charges_e": {"Co": 1.48, "C": 0.34, "O": -1.05, "N": -1.09, "H": 0.34, "S": 0.13}, "charges_of_unlike_sites_e": {"C1": 0.01, "C2": 0.47, "C3": 0.59, "C4": 0.02, "C5": 0.43, "C6": 0.53, "O1": -0.69, "O2": -1.25, "O3": -1.2, "N1": -0.75, "N2": -1.42, "H1": 0.1, "H2": 0.18, "H3": 0.1, "H4": 0.63, "H5": 0.14, "H6": 0.6, "H7": 0.64}, "mean_basin_volumes_Å3": {"Co": 8.9, "C": 10.8, "O": 15.8, "N": 14.3, "H": 4.4, "S": 33.1}}, "ground_state": {"method": "r²SCAN+rVV10", "program": "our DFT code", "energy_above_hull_meV_per_atom": 316, "magnetic_order": "ferromagnetic", "kind_of_order_is_decided_in_this_method": false}, "notes_on_the_results": {"notes": ["The remaining notes are on the crystal's structure and ground state.", "Its volume ends 5% smaller than in the measured structure from which it began. The calculation leaves out thermal and zero-point expansion.", "The magnetic order is undecided, since the lowest states are too close to rank with confidence."]}, "run_times": {"this_property": ["Our DFT code, r²SCAN+rVV10 single point with Bader charges (78 atoms, 48 k-points, spin-polarised): 3.6 min on 16 vCPUs (Intel Xeon)."]}}